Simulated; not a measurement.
{"material": "amorphous Hf₈₇Si₁₃ oxynitride with 31% N", "nominal_atomic_percent": {"Hf": 31.85, "N": 19.65, "O": 43.74, "Si": 4.76}, "how_its_cells_were_made": "The learned potential PET-MAD-S 1.6 cooled 6 melts of about 102 atoms (starting temperature 4100 to 4400 K) at 90 to 98 K/ps, with its pressure corrected to DFT's, to 45% of their starting temperature, and then to 300 K in a few ps. VASP, in r²SCAN+rVV10 without spin, then relaxed each glass's atoms and volume at 0 K. Springs kept the hot anions from pairing. So fast a quench leaves more disorder than a real glass has, and the composition may really crystallise or unmix.", "cells": 6, "density": {"method": "The volume that VASP's r²SCAN+rVV10 gave after the learned potential's quench.", "known_error": "It was 4% from the measured density (root mean square) in 45 oxide glasses and dense films.", "g_per_cm3": 9.17}, "thermal_conductivity": {"method": "Calculated by the harmonic theory of Allen and Feldman, in r²SCAN+rVV10 without spin, by our plane-wave PAW DFT code. That relaxed each cell's atoms again at its volume, to 0.003 eV/Å, and found its force constants by perturbation theory, at 500 eV and Γ. They were interpolated to 4×4×4 wavevectors, with the long-ranged forces of the Born charges. A mode's diffusivity sums its couplings to the others by the heat flux, and we gave that sum's delta function a Gaussian's standard deviation of 1.1 to 1.2 meV, which is four spacings of the lower half of the modes. The modes have Bose–Einstein statistics, and the structure is frozen at every temperature. Anharmonicity, the long free paths of sound waves, any electrons' heat and a film's interfaces are left out.", "known_error": "It usually reads low, and it failed its check on films. For about 55 bulk oxide glasses at room temperature, it gave a median 0.8 of the measured value, and 0.65 to 1.1 for eight in ten. About a quarter of those were measured as diffusivities, which we multiplied by our own heat capacities. For 19 oxide and nitride films the median was 0.8 too, but that range was 0.5 to 1.6, and it predicted the changes between one laboratory's films no better than assuming none. In–Zn and In–Ga–Zn oxides read 0.45 to 0.75, and no oxide of Hf or Zr could be checked. Other temperatures are nearly unchecked, and the cold values can be much lower still, as Si₃N₄'s was at 100 K.", "numerical_tests": "In tests on three to fourteen oxide cells each, other k-points, a higher cutoff or HSE06 moved the value at 300 K by under 2%. Twice the atoms moved Al₂O₃'s by 2%, and SiO₂'s by −1 ± 8%. VASP's force constants, with our own sum, agreed within 3% in two cells.", "at_300_k_w_per_m_k": 0.789, "its_standard_error_over_the_cells": 0.005, "by_cell_at_300_k_w_per_m_k": {"1": 0.804, "2": 0.773, "3": 0.792, "4": 0.786, "5": 0.798, "6": 0.78}, "thermal_diffusivity_at_300_k_mm2_per_s": 0.32, "by_temperature_w_per_m_k": {"100 K": 0.386, "150 K": 0.529, "200 K": 0.642, "250 K": 0.727, "300 K": 0.789, "400 K": 0.869, "500 K": 0.914, "600 K": 0.942}}, "minimum_thermal_conductivity": {"method": "Cahill and Pohl's formula, for comparison, with the speeds of sound from Voigt's averages of VASP's r²SCAN+rVV10 elastic constants. For those a learned potential proposed how the ions follow a strain.", "known_error": "For about 75 oxides and nitrides, the value at 300 K was a median 1.0 times the measured one, and 0.7 to 1.6 for eight in ten. Such cells' Young's moduli average about a fifth under the measured ones, so the speeds are probably a tenth low.", "longitudinal_and_transverse_speeds_km_per_s": [4.99, 2.63], "at_300_k_w_per_m_k": 0.96, "at_high_temperature_w_per_m_k": 1.1}, "thermodynamics": {"method": "Our harmonic sums over the same r²SCAN+rVV10 modes of our DFT code, at constant volume.", "known_error": "They weren't checked against measurements. They leave out anharmonicity, expansion, the glass transition and the configurational entropy.", "heat_capacity_j_per_g_k": {"100 K": 0.114, "150 K": 0.167, "200 K": 0.21, "250 K": 0.244, "300 K": 0.269, "400 K": 0.303, "500 K": 0.322, "600 K": 0.334}, "vibrational_entropy_at_300_k_j_per_k_and_mole_of_atoms": 19.6, "zero_point_energy_mev_per_atom": 72.5}, "vibrations": {"method": "Our sums over the same harmonic r²SCAN+rVV10 modes and Allen–Feldman diffusivities of our DFT code, with the cells pooled. A participation ratio is 1 where all atoms share a mode's energy equally.", "known_error": "They weren't checked against measurements. In four cells of various glasses, VASP's wavenumbers agreed within about 5 cm⁻¹ (root mean square). So small a cell describes the lowest band poorly, and overstates a localised mode's participation ratio.", "columns": ["per cent of the modes", "their mean diffusivity in mm²/s", "per cent of the conductivity at 300 K", "their mean participation ratio at Γ", "per cent of the infrared intensity at Γ, by the Born charges of every cell"], "by_wavenumber_per_cm": {"0 to 100": [9.9, 0.497, 20.9, 0.22, 1.0], "100 to 200": [19.4, 0.342, 27.2, 0.27, 4.0], "200 to 300": [13.4, 0.243, 12.4, 0.31, 15.5], "300 to 400": [12.0, 0.284, 11.5, 0.3, 22.3], "400 to 500": [12.7, 0.308, 11.5, 0.3, 20.0], "500 to 600": [12.0, 0.293, 8.7, 0.29, 15.0], "600 to 700": [7.7, 0.307, 4.8, 0.25, 7.3], "700 to 800": [6.3, 0.222, 2.3, 0.19, 5.4], "800 to 900": [3.9, 0.12, 0.6, 0.09, 4.5], "900 to 1000": [2.0, 0.09, 0.2, 0.05, 3.4], "1000 to 1100": [0.6, 0.055, 0.0, 0.03, 1.4], "1100 to 1200": [0.1, 0.015, 0.0, 0.02, 0.3]}}, "dielectric_response": {"method": "Perturbation theory in r²SCAN+rVV10 by our DFT code, on a shifted 2×2×2 mesh, with the ions' part from the harmonic modes at Γ. One soft mode can dominate that part in a cell, so these are medians over every cell.", "known_error": "These weren't themselves checked against measurements. In 356 oxide cells both constants were a median 2% above those of a method in VASP, whose static constant erred by about 25% against measured oxides. That one was 1.6 to 1.8 times too high for five of nine films with much La or Zr, and only 0.4 to 0.6 of the four highest measured constants, those of Nb₂O₅, SrTa₂O₆, LaLuO₃ and a bismuth borate.", "electronic_dielectric_constant": 5.13, "static_dielectric_constant": 22.3, "mean_born_charges_e": {"Hf": 4.9, "N": -3.08, "O": -2.57, "Si": 3.51}}, "run_times": ["r²SCAN+rVV10 relaxation, perturbation theory with a field and Allen–Feldman sums in our DFT code, 6 runs (101 to 104 atoms): 805 to 1,057 s each on 16 vCPUs (AMD EPYC)."]}